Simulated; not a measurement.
{"formula": "Rb2PbHg2Se4", "space_group": "C2/m", "property": "electric field gradients and quadrupole couplings", "method": {"name": "r²SCAN+rVV10", "program": "dft", "known_error": "These runs use's own PAW data, which differ from the ground state's."}, "notes": ["The gradients are for atoms at rest. Vzz is the tensor's principal value of largest size. A coupling is the size of eQVzz/h, for the isotope's tabulated quadrupole moment Q (Stone, IAEA, INDC(NDS)-0833, 2021). A site's number counts its element's sites in the structure's order.", "Spin–orbit coupling is left out, which can move the gradients at and beside Pb and Hg. In our tests it moved some heavy elements' by next to nothing, and Bi's in Bi₂Se₃ by over half.", "We haven't compared a gradient at Pb and Hg with measurement, so the known error doesn't cover it.", "The remaining notes are on the crystal's structure and ground state.", "Without spin–orbit coupling, a narrow gap in r²SCAN+rVV10 of a compound of Sb, Te, Hg or Tl can be too wide as well as too narrow."], "values": {"sites": {"Rb": {"Vzz_1e21_V_per_m2": -0.7, "asymmetry": 0.53, "isotope": "87Rb", "quadrupole_coupling_size_MHz": 2.25, "highest_NQR_line_MHz": 1.17}, "Pb": {"Vzz_1e21_V_per_m2": 28.2, "asymmetry": 0.03}, "Hg": {"Vzz_1e21_V_per_m2": 22.8, "asymmetry": 0.75, "Vzz_axis": "at 78° to its shortest bond (to Se)", "isotope": "201Hg", "quadrupole_coupling_size_MHz": 214, "highest_NQR_line_MHz": 116}, "Se1": {"Vzz_1e21_V_per_m2": 11.1, "asymmetry": 0.67}, "Se2": {"Vzz_1e21_V_per_m2": 25.1, "asymmetry": 0.03}}}, "structure": {"cell": {"a": 16.509, "b": 4.389, "c": 8.088, "beta": 109.53}, "sites": [["Rb", "4i", 0.1278, 0, 0.555], ["Pb", "2a", 0, 0, 0], ["Hg", "4i", 0.3352, 0, 0.0121], ["Se", "4i", 0.2073, 0, 0.1939], ["Se", "4i", 0.4837, 0, 0.2556]], "relaxed_in": "r²SCAN+rVV10", "starting_structure": "a calculated one from the Alexandria database"}, "ground_state": {"method": "r²SCAN+rVV10", "program": "dft", "energy_above_hull_meV_per_atom": 16, "magnetic_order": "none"}, "run_times": {"this_property": ["r²SCAN+rVV10 single point with electric field gradients (9 atoms, 160 k-points): 44 s on 4 vCPUs (Intel Xeon)."]}}